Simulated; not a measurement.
{"formula": "Ba2AuSe", "space_group": "Pmmn", "property": "phonon spectrum", "method": {"name": "harmonic phonons by finite displacements in r²SCAN+rVV10", "program": "The DFT code for the forces and phonopy 4.13 for the interpolation, with our own scripts for the force constants and sums", "known_error": "In our tests on crystals that r²SCAN makes metals without moments, the entropy at 298 K was typically 2% from the measured one and at worst 13% too low (13 crystals), the highest optical frequency at Γ, without any longitudinal shift, typically 4% and at worst 14% (14), and the zone's boundary wasn't tested."}, "notes": ["The force constants are from frozen waves at 8 distinct wavevectors, on a superlattice that is at least 9 Å across.", "The electrons are smeared by 0.15 eV, which weakens any anomaly that comes from the Fermi surface.", "On a superlattice under 10 Å across the displacements may be off by 5% or more, since it has few of the long waves on which they rest.", "The sums over the modes are given whether or not the crystal survives to each temperature, and leave out anharmonicity, thermal expansion and the electrons' part.", "The k-points can move a metal's low modes far: in our tests a denser mesh raised one by half in one metal, and made a large imaginary one real in another.", "An instability that the Fermi surface causes between the calculated wavevectors could be missed, as could a weak one to a uniform strain.", "The Debye temperature is that of a Debye spectrum with the same mean frequency, and can lie far from the usual one, which rests on the sound waves.", "The dispersion's lines are in the reciprocal axes of the conventional cell, and run from Γ up to the wave that doubles the primitive cell. A point with * is interpolated, which is least sure for the lowest branches, and can make a real mode imaginary. On a superlattice under 10 Å across, a low mode with * can be off by half or more, as one was in our test of HfVGe.", "Wavevectors q are in the reciprocal axes of the conventional cell.", "The values leave out spin–orbit coupling."], "values": {"has_imaginary_modes": false, "highest_frequency_cm-1": 128, "optical_frequencies_at_gamma_cm-1": [34, 35, 38, 41, 66, 68, 71, 72, 73, 76, 79, 92, 96, 97, 107, 114, 114, 117, 120, 121, 124], "frequencies_at_zone_boundary_cm-1": {"q = (0, 0, 1/2)": [22, 22, 33, 37, 42, 45, 47, 49, 55, 60, 67, 69, 81, 81, 92, 96, 98, 107, 111, 114, 114, 117, 120, 121], "q = (0, 1/2, 0)": [27, 27, 29, 29, 59, 59, 68, 68, 69, 69, 70, 70, 77, 77, 80, 80, 104, 104, 116, 116, 119, 119, 127, 127], "q = (1/2, 0, 0)": [29, 29, 34, 34, 52, 52, 53, 53, 69, 69, 78, 78, 85, 85, 93, 93, 99, 99, 116, 116, 118, 118, 125, 125], "q = (1/2, 0, 1/2)": [30, 30, 42, 42, 52, 52, 54, 54, 62, 62, 79, 79, 84, 84, 93, 93, 99, 99, 116, 116, 118, 118, 126, 126], "q = (0, 1/2, 1/2)": [40, 40, 47, 47, 49, 49, 52, 52, 59, 59, 78, 78, 81, 81, 83, 83, 104, 104, 113, 113, 116, 116, 124, 124], "q = (1/2, 1/2, 0)": [43, 43, 49, 49, 58, 58, 70, 70, 70, 70, 76, 76, 82, 82, 83, 83, 108, 108, 109, 109, 119, 119, 128, 128], "q = (1/2, 1/2, 1/2)": [45, 45, 53, 53, 58, 58, 62, 62, 68, 68, 78, 78, 84, 84, 86, 86, 108, 108, 109, 109, 119, 119, 128, 128]}, "dispersion_cm-1": {"(ζ, 0, 0)": {"ζ = 0": [0, 0, 0, 34, 35, 38, 41, 66, 68, 71, 72, 73, 76, 79, 92, 97, 97, 107, 114, 115, 117, 120, 121, 124], "ζ = 1/8*": [11, 20, 26, 34, 41, 42, 42, 63, 63, 69, 72, 74, 80, 82, 92, 95, 96, 104, 115, 117, 118, 119, 120, 122], "ζ = 1/4*": [21, 33, 38, 41, 43, 48, 49, 56, 60, 66, 73, 80, 84, 85, 92, 92, 95, 100, 115, 117, 119, 120, 122, 122], "ζ = 3/8*": [27, 31, 39, 39, 45, 53, 53, 57, 60, 69, 77, 82, 82, 88, 92, 94, 96, 99, 116, 117, 118, 118, 124, 125], "ζ = 1/2": [29, 29, 34, 34, 52, 52, 53, 53, 69, 69, 78, 78, 85, 85, 93, 93, 99, 99, 116, 116, 118, 118, 125, 125]}, "(0, ζ, 0)": {"ζ = 0": [0, 0, 0, 34, 35, 38, 41, 66, 68, 71, 72, 73, 76, 79, 92, 97, 97, 107, 114, 115, 117, 120, 121, 124], "ζ = 1/8*": [8, 8, 21, 34, 37, 38, 46, 67, 68, 70, 72, 72, 78, 80, 90, 94, 100, 104, 115, 116, 117, 118, 122, 125], "ζ = 1/4*": [15, 16, 32, 35, 38, 45, 57, 67, 69, 70, 71, 72, 78, 80, 84, 91, 101, 106, 115, 115, 117, 118, 124, 127], "ζ = 3/8*": [22, 23, 30, 33, 51, 53, 68, 70, 70, 70, 70, 71, 76, 77, 79, 86, 101, 110, 115, 116, 117, 119, 125, 128], "ζ = 1/2": [27, 27, 29, 29, 59, 59, 68, 68, 69, 69, 70, 70, 77, 77, 80, 80, 104, 104, 116, 116, 119, 119, 127, 127]}, "(0, 0, ζ)": {"ζ = 0": [0, 0, 0, 34, 35, 38, 41, 66, 68, 71, 72, 73, 76, 79, 92, 97, 97, 107, 114, 115, 117, 120, 121, 124], "ζ = 1/8*": [6, 9, 13, 34, 35, 40, 42, 60, 67, 71, 73, 74, 76, 79, 92, 96, 97, 107, 114, 115, 117, 120, 120, 123], "ζ = 1/4*": [12, 17, 26, 30, 37, 44, 45, 52, 62, 69, 70, 76, 77, 79, 92, 96, 97, 107, 114, 114, 116, 117, 120, 122], "ζ = 3/8*": [17, 26, 27, 38, 40, 44, 45, 51, 57, 62, 70, 71, 80, 81, 92, 96, 98, 107, 112, 114, 114, 117, 120, 121], "ζ = 1/2": [22, 22, 33, 37, 42, 45, 47, 49, 55, 60, 67, 69, 81, 81, 92, 96, 98, 107, 111, 114, 114, 117, 120, 121]}}, "density_of_states": {"bin_width_cm-1": 10, "percent_of_modes": [0, 1, 2, 7, 10, 9, 10, 13, 11, 8, 4, 16, 9]}, "mean_frequency_cm-1": 79, "mean_frequency_by_element_cm-1": {"Ba": 79, "Au": 55, "Se": 105}, "debye_temperature_of_the_mean_frequency_K": 152, "widest_gap_cm-1": 0, "zero_point_energy_meV_per_atom": 14.8, "vibrational_free_energy_meV_per_atom": {"50 K": 13, "100 K": 3, "200 K": -33, "298 K": -80, "600 K": -270, "1000 K": -582}, "vibrational_entropy_J_per_K_mol_atoms": {"50 K": 11.6, "100 K": 25.2, "200 K": 41.4, "298 K": 51.1, "600 K": 68.5, "1000 K": 81.2}, "isochoric_heat_capacity_J_per_K_mol_atoms": {"50 K": 16.3, "100 K": 22.2, "200 K": 24.2, "298 K": 24.6, "600 K": 24.9, "1000 K": 24.9}, "isochoric_specific_heat_at_298_K_J_per_g_K": 0.179, "mean_on_site_force_constant_N_per_m": {"Ba": 56, "Au": 39, "Se": 54}, "rms_displacement_along_one_axis_at_298_K_Å": {"Ba": 0.12, "Au": 0.136, "Se": 0.119}, "rms_displacement_along_one_axis_at_0_K_Å": {"Ba": 0.042, "Au": 0.042, "Se": 0.048}, "rms_displacement_by_axis_at_298_K_Å": {"Ba": {"a": 0.121, "b": 0.121, "c": 0.119}, "Au": {"a": 0.14, "b": 0.142, "c": 0.125}, "Se": {"a": 0.119, "b": 0.118, "c": 0.121}}}, "structure": {"origin_choice": 2, "cell": {"a": 4.603, "b": 6.621, "c": 9.485}, "sites": [["Ba", "2a", 0.25, 0.25, 0.1277], ["Ba", "2a", 0.25, 0.25, 0.6357], ["Au", "2b", 0.25, 0.75, 0.617], ["Se", "2b", 0.25, 0.75, 0.115]], "relaxed_in": "r²SCAN+rVV10", "starting_structure": "a calculated one from the Open Quantum Materials Database"}, "ground_state": {"method": "r²SCAN+rVV10", "program": "dft", "energy_above_hull_meV_per_atom": 100, "magnetic_order": "none"}, "notes_on_the_results": {"notes": ["The zone's boundary is listed only where a wave doubles the cell. The softest mode there has 62% of its kinetic energy on Au and 36% on Ba, and moves the atoms mostly along b. Au moves furthest.", "The spectrum has no gap wider than 6 cm⁻¹.", "The remaining notes are on the crystal's structure and ground state.", "The crystal's relaxation began in space group Pmn2_1 with 8 atoms in the primitive cell, and ended within 0.03 Å of the higher symmetry of space group Pmmn."]}, "run_times": {"this_property": ["r²SCAN+rVV10 single point, 35 runs: from 15 s (8 atoms, 384 k-points) to 3.3 min (16 atoms, 192 k-points) on 16 vCPUs, summing to 52 min.", "phonopy, phonon spectrum and thermal properties from given force constants (8 atoms): 1 s on 4 vCPUs (AMD EPYC).", "phonopy, phonon density of states from given force constants (8 atoms): 1 s on 4 vCPUs (AMD EPYC).", "phonopy, phonon dispersion from given force constants (8 atoms): 2 s on 4 vCPUs (AMD EPYC).", "Together these used 14 vCPU-hours."]}}